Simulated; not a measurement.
{"material": "GaN with Lu on 4.17% of the cation sites, stress-free", "series": ["GaN with 2 X on cation sites, in a cell of 48 formula units, stress-free: the element X changes", "Wurtzites with 2 Lu on cation sites, in a cell of 48 formula units, stress-free: the host changes", "GaN with n Lu on cation sites, in a cell of 48 formula units, stress-free: the number n changes"], "method": "Plane-wave PAW DFT in our DFT code, with static nuclei, in a neutral periodic cell of 48 formula units, Ga46Lu2N48. Structures were searched with the learned potential PET-MAD, which also proposed the steps, and relaxed on r²SCAN+rVV10's forces at the k-point (¼, ¼, ¼). Values in r²SCAN, PBEsol and LDA are each relaxed again in that functional, on its own lattice, and HSE06's are single points on the r²SCAN+rVV10 structures. Energies, gaps and charges are taken on four k-points that include Γ, after a search for lower electronic states, which also tries spin in the main method, and in the others if the gap is narrow. A gap is between the last filled and the first empty level there, a defect's included. The smooth cutoff is centred at 570 eV, or 510 eV in HSE06. The cell's size and c/a are free, and it keeps its hexagonal shape. The cations are in one fixed quasi-random arrangement. Coordinations are Hoppe's effective ones, with their weighted bond lengths. The dopants' and vacancies' sites aren't searched again in the reversed state, so it can differ in energy. Uniform reversal is a climbing elastic band on which the columns of atoms along c are held in step. The atoms are otherwise free. A barrier is its top over the starting state. That top wasn't tested for a second unstable direction, so a lower way may lie beside it. The polarisation is half the charge that a reversal moves along c, by Berry phases. Those phases, and the images' and the reversed state's energies, are at (¼, ¼, ¼). The steepest slope is the field along c at which the band's own path would run downhill throughout. Nothing is relaxed in a field, so it only estimates the intrinsic coercive field. Real films switch by nuclei and moving walls, at lower fields. The free path holds no atoms, and its barrier depends on the cell's size. It was searched with PET-MAD, on which its way between the saddles rests. The other methods have only the saddle that is highest in the main one.", "known_errors": ["The checks against measurements give mean differences, for r²SCAN+rVV10 unless another method is named. Our marks were set beforehand. A value's is in brackets, and changes between compositions or stresses have to be within 50% of their size, with 80% going the right way.", "The polarisation, against the remanent one of AlScN, AlBN, AlYN, AlGdN, GaScN and ZnMgO films: 7% off on 15 values (mark 10%); the changes are 37% off; 6 of 6 go the right way. This met our marks.", "The steepest slope of a uniform reversal's energy against its polarisation, in stress-free cells, against alloy films' coercive fields: 4.0 times as large on 9 values (mark 50%). This missed our marks. In clamped AlScN it's 6 times. Films switch by nuclei and moving walls.", "That slope's relative changes, against those of coercive fields: the changes are 39% off; 12 of 14 go the right way. This met our marks.", "Barriers have no measured values. Other dopants weren't checked, nor the effects of vacancies.", "VASP's r²SCAN+rVV10 differs by 1% on 6 barriers (of 228 meV per formula unit on average).", "In undoped crystals, on 24 barriers (of 409 meV per formula unit on average), the differences from the RPA are 3% for r²SCAN+rVV10, 4% for r²SCAN, 8% for PBEsol, 4% for LDA and 2% for HSE06.", "The free path is searched twice, the second time harder, and the lower sound one is kept. ", "Our DFT code warns that the Berry phases' mesh is coarse, but 2×2×4 k-points changed 7 polarisations by 0.2% at most.", "Another quasi-random arrangement of the dopants changed 12 uniform barriers by 4% on average, and 19 meV per formula unit at most."], "starting_state": {"r²SCAN+rVV10": {"a_A": 3.198, "c_A": 5.194, "c_over_a": 1.624, "mean_u": 0.3774, "least_and_most_buckling_of_a_column_A": [0.53, 0.66], "volume_per_cation_site_A3": 23.0, "by_element": {"Ga": {"coordination": 4.0, "bond_A": 1.947, "bader_charge_e": 1.66}, "Lu": {"coordination": 4.0, "bond_A": 2.138, "bader_charge_e": 1.96}, "N": {"coordination": 4.0, "bond_A": 1.951, "bader_charge_e": -1.68}}}, "gap_eV": {"r²SCAN+rVV10": 2.41, "HSE06": 3.29}}, "uniform_reversal": {"by the layered hexagonal structure": {"motion": "Each buckled layer flattens, and buckles the other way.", "barrier_meV_per_formula_unit": {"r²SCAN+rVV10": 454.3, "r²SCAN": 460.6, "PBEsol": 432.1, "LDA": 448.7, "HSE06": 455.7}, "polarisation_uC_per_cm2": {"r²SCAN+rVV10": 131.8, "r²SCAN": 131.1, "PBEsol": 131.4, "LDA": 134.2}, "steepest_slope_as_a_field_there_and_back_MV_per_cm": {"r²SCAN+rVV10": [38.7, 38.7], "r²SCAN": [37.6, 37.5], "PBEsol": [37.5, 37.5], "LDA": [39.1, 39.1]}, "reversed_state's_energy_meV_per_formula_unit": {"r²SCAN+rVV10": 0.0, "r²SCAN": 0.0, "PBEsol": 0.0, "LDA": 0.0}, "r²SCAN+rVV10": {"anions'_mean_travel_against_the_cations_A": 1.273, "effective_charge_of_an_anion_over_that_travel_e": -2.97, "images": {"charge_switched_uC_per_cm2": [0.0, 6.5, 17.4, 35.2, 61.8, 94.9, 131.8, 168.6, 201.8, 228.4, 246.2, 257.0, 263.6], "energy_meV_per_formula_unit": [0.0, 21.9, 82.1, 174.6, 296.1, 408.5, 454.9, 408.6, 296.1, 174.5, 81.9, 22.0, 0.0], "largest_force_left_eV_per_A": 0.05}}, "top": {"r²SCAN+rVV10": {"a_A": 3.328, "c_A": 4.695, "c_over_a": 1.411, "mean_u": 0.5, "least_and_most_buckling_of_a_column_A": [0.0, 0.0], "volume_per_cation_site_A3": 22.51, "by_element": {"Ga": {"coordination": 3.5, "bond_A": 1.943, "bader_charge_e": 1.7}, "Lu": {"coordination": 4.5, "bond_A": 2.168, "bader_charge_e": 1.96}, "N": {"coordination": 3.5, "bond_A": 1.949, "bader_charge_e": -1.71}}}, "gap_eV": {"r²SCAN+rVV10": 1.84, "HSE06": 2.67}}}}, "lowest_free_path_found": {"search": "PET-MAD relaxed 10 paths, towards 1 reversed state. The one that was kept, by its r²SCAN+rVV10 top, began as the route by the layered hexagonal structure, taken by single columns. It has 20 high summits in PET-MAD, of which r²SCAN+rVV10 refined 1.", "barrier_meV_per_formula_unit": {"r²SCAN+rVV10": 114.9, "r²SCAN": 108.6, "PBEsol": 107.6, "LDA": 115.2, "HSE06": 104.8}, "r²SCAN+rVV10": {"barrier_eV_per_cell": 5.52, "barrier_over_the_lowest_uniform_one": 0.25, "columns_at_the_top": {"under a fifth of the way": 13, "on their way": 1, "over four fifths of the way": 10}}, "top": {"r²SCAN+rVV10": {"a_A": 3.211, "c_A": 5.278, "c_over_a": 1.644, "mean_u": 0.4826, "least_and_most_buckling_of_a_column_A": [-0.7, 0.7], "volume_per_cation_site_A3": 23.57, "by_element": {"Ga": {"coordination": 3.9, "bond_A": 1.943, "bader_charge_e": 1.67}, "Lu": {"coordination": 4.0, "bond_A": 2.143, "bader_charge_e": 1.96}, "N": {"coordination": 3.9, "bond_A": 1.947, "bader_charge_e": -1.68}}}, "gap_eV": {"r²SCAN+rVV10": 2.18, "HSE06": 3.04}}}, "changes": {"from": "GaN, stress-free", "the barrier to uniform reversal by the layered hexagonal structure, in meV per formula unit": {"r²SCAN+rVV10": -35.9, "r²SCAN": -34.8, "PBEsol": -36.0, "LDA": -38.3, "HSE06": -34.0, "methods_agree_on_the_sign": "yes"}, "the barrier on the lowest free path found, in meV per formula unit": {"r²SCAN+rVV10": -11.3, "r²SCAN": -11.4, "PBEsol": -10.9, "LDA": -11.4, "HSE06": -11.6, "methods_agree_on_the_sign": "yes"}, "the polarisation that reverses by the layered hexagonal structure, in μC/cm²": {"r²SCAN+rVV10": -2.4, "r²SCAN": -2.4, "PBEsol": -2.3, "LDA": -2.4, "methods_agree_on_the_sign": "yes"}}, "r²SCAN+rVV10_structure_at_the_top_by_the_layered_hexagonal_structure": {"cell_A": [[9.983, 0.0, 0.0], [0.0, 11.528, 0.0], [0.0, 0.0, 9.389]], "fractional_positions": {"Ga": "0.0012 0.0008 0.9676; 0.1664 0.2516 0.9676; 0.0029 0.1672 0.2179; 0.1662 0.4190 0.2179; 0.9970 0.0002 0.4709; 0.1641 0.2568 0.4711; 0.0006 0.1669 0.7207; 0.1661 0.4182 0.7207; 0.9994 0.4997 0.9680; 0.1666 0.7490 0.9668; 0.0029 0.6665 0.2178; 0.1644 0.9144 0.2174; 0.9971 0.4994 0.4708; 0.1624 0.7448 0.4718; 0.9988 0.6658 0.7211; 0.1645 0.9150 0.7209; 0.3323 0.0008 0.9680; 0.4999 0.2496 0.9679; 0.3307 0.1697 0.2180; 0.4978 0.4118 0.2179; 0.5022 0.2549 0.4708; 0.3328 0.1699 0.7205; 0.5001 0.4171 0.7208; 0.3335 0.5001 0.9678; 0.4979 0.7507 0.9670; 0.3294 0.6669 0.2186; 0.4981 0.9200 0.2165; 0.3335 0.5004 0.4709; 0.5018 0.7466 0.4722; 0.3331 0.6661 0.7201; 0.5021 0.9160 0.7217; 0.6669 0.0005 0.9686; 0.8338 0.2484 0.9680; 0.6665 0.1662 0.2178; 0.8358 0.4099 0.2176; 0.6706 0.9998 0.4701; 0.8338 0.2477 0.4708; 0.6665 0.1666 0.7209; 0.8336 0.4151 0.7211; 0.6672 0.4968 0.9682; 0.8355 0.7517 0.9678; 0.8376 0.9219 0.2169; 0.6692 0.4969 0.4707; 0.8355 0.7523 0.4713; 0.6677 0.6659 0.7207; 0.8334 0.9176 0.7219", "Lu": "0.3325 0.0009 0.4703; 0.6675 0.6658 0.2184", "N": "0.0029 0.0033 0.2154; 0.1659 0.2528 0.2163; 0.0022 0.1665 0.4724; 0.1642 0.4213 0.4673; 0.0005 0.0004 0.7232; 0.1657 0.2523 0.7224; 0.0005 0.1674 0.9663; 0.1671 0.4181 0.9713; 0.9978 0.5001 0.2163; 0.1663 0.7484 0.2162; 0.9971 0.6634 0.4733; 0.1510 0.9072 0.4681; 0.9995 0.4993 0.7224; 0.1660 0.7491 0.7223; 0.9995 0.6662 0.9655; 0.1671 0.9159 0.9703; 0.3305 0.0029 0.2183; 0.4984 0.2471 0.2164; 0.3325 0.1845 0.4723; 0.5016 0.4196 0.4723; 0.3324 0.0003 0.7202; 0.5013 0.2503 0.7223; 0.3324 0.1671 0.9661; 0.4986 0.4163 0.9664; 0.3346 0.5004 0.2213; 0.4848 0.7577 0.2165; 0.3328 0.6671 0.4738; 0.5152 0.9090 0.4723; 0.3330 0.4994 0.7174; 0.5009 0.7489 0.7226; 0.3329 0.6656 0.9649; 0.4991 0.9177 0.9661; 0.6672 0.9995 0.2149; 0.8358 0.2454 0.2214; 0.6654 0.1662 0.4674; 0.8341 0.4138 0.4724; 0.6671 0.0011 0.7238; 0.8329 0.2485 0.7174; 0.6670 0.1672 0.9713; 0.8343 0.4143 0.9663; 0.6675 0.4822 0.2164; 0.8490 0.7595 0.2206; 0.6695 0.6637 0.4704; 0.8337 0.9182 0.4725; 0.6676 0.4996 0.7226; 0.8329 0.7508 0.7184; 0.6676 0.6664 0.9685; 0.8340 0.9176 0.9664"}}, "run_times": ["one route's r²SCAN+rVV10 relaxations and elastic bands in our DFT code, with starts and steps from PET-MAD (96 atoms): 874 s on 4 vCPUs (AMD EPYC).", "a search for paths with PET-MAD, and its r²SCAN+rVV10 saddles in our DFT code, 2 runs (96 atoms): 1,437 to 5,084 s each on 16 vCPUs (AMD EPYC).", "r²SCAN+rVV10 single points in our DFT code, with a search for lower electronic states and Bader charges (96 atoms): 378 s on 16 vCPUs (AMD EPYC).", "the phases, bands and saddle relaxed again in r²SCAN, in our DFT code, with steps from PET-MAD (96 atoms): 698 s on 8 vCPUs (AMD EPYC).", "r²SCAN single points in our DFT code, with a search for lower electronic states (96 atoms): 92 s on 16 vCPUs (AMD EPYC).", "the phases, bands and saddle relaxed again in PBEsol, in our DFT code, with steps from PET-MAD (96 atoms): 428 s on 8 vCPUs (AMD EPYC).", "PBEsol single points in our DFT code, with a search for lower electronic states (96 atoms): 110 s on 16 vCPUs (AMD EPYC).", "the phases, bands and saddle relaxed again in LDA, in our DFT code, with steps from PET-MAD (96 atoms): 338 s on 8 vCPUs (AMD EPYC).", "LDA single points in our DFT code, with a search for lower electronic states (96 atoms): 110 s on 16 vCPUs (AMD EPYC).", "HSE06 single points in our DFT code, with a search for lower electronic states (96 atoms): 56 s on one H200.", "r²SCAN+rVV10 single points in our DFT code, with a search for lower electronic states and Berry phases (96 atoms): 144 s on 8 vCPUs (AMD EPYC).", "r²SCAN single points in our DFT code, with a search for lower electronic states and Berry phases (96 atoms): 120 s on 16 vCPUs (AMD EPYC).", "PBEsol single points in our DFT code, with a search for lower electronic states and Berry phases (96 atoms): 88 s on 16 vCPUs (AMD EPYC).", "LDA single points in our DFT code, with a search for lower electronic states and Berry phases (96 atoms): 85 s on 16 vCPUs (AMD EPYC)."]}